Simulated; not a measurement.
{"formula": "CoSb2S2O4F12", "space_group": "P-1", "property": "magnetic ordering temperature, exchange couplings and magnons", "method": {"name": "r²SCAN+U+rVV10 (U = 2.3 eV on Co) fit to collinear orders' energies, with a classical Monte Carlo", "program": "The DFT code and UppASD 6.0.2", "known_error": "On oxides and fluorides with a U it was mostly too low, and came within a quarter of the measured ordering temperature for 7 of 9 in our first test but only 1 of 11 in a second, where it gave 0.1 to 2 times the measured one, and it was far too high for a ferromagnetic iodide."}, "notes": ["These values belong to the calculated collinear order, which may well not be the real one, and another order would have others.", "The couplings are from the energies of collinear orders, with the relaxed crystal held. 14 runs were made, in cells of up to 42 atoms. The k-meshes have 16 to 27 points.", "The model leaves out anisotropy, which can hold a collinear order against a small gain.", "The Curie–Weiss temperature is much rougher than an ordering temperature, and can have the wrong sign where couplings compete.", "A coupling's neighbours are the number of such pairs that an atom of its first site has, on average.", "With the same couplings, quantum spins S would have mean-field and Curie–Weiss temperatures (S + 1)/S times as large as these classical ones.", "With a U the couplings and magnons may still be too strong. Classical spins order too low, which can hide that in the temperature.", "The values leave out spin–orbit coupling.", "The remaining notes are on the crystal's structure and ground state.", "In our tests on five chlorides and bromides, the gap in r²SCAN with a U was up to 1.5 eV too narrow. We have tested no fluoride, whose gap may be several eV too narrow.", "r²SCAN+U+rVV10 can choose the wrong magnetic order, or give one to a crystal that really has none."], "caution": "Some of these results are doubtful; see the notes after them.", "structure": {"cell": {"a": 4.913, "b": 7.674, "c": 8.28, "alpha": 97.99, "beta": 90.69, "gamma": 97.92}, "sites": [["Co", "1a", 0, 0, 0], ["Sb", "2i", 0.4656, 0.7628, 0.2372], ["S", "2i", -0.0266, 0.6781, 0.7018], ["O", "2i", 0.1055, 0.7928, 0.8457], ["O", "2i", 0.2957, 0.2892, 0.3421], ["F", "2i", 0.1957, 0.9133, 0.1896], ["F", "2i", 0.2639, 0.7022, 0.4169], ["F", "2i", 0.2575, 0.5743, 0.0999], ["F", "2i", 0.264, 0.3804, 0.7341], ["F", "2i", 0.3274, 0.0395, 0.6395], ["F", "2i", 0.3522, 0.1632, 0.9553]], "relaxed_in": "r²SCAN+U+rVV10 (U = 2.3 eV on Co)", "starting_structure": "a measured one from the Crystallography Open Database"}, "values": {"curie_temperature_K": null, "mean_field_temperature_K": null, "curie_weiss_temperature_K": -0.87, "model_keeps_the_order": false, "magnon_bandwidth_meV": null, "mean_spins_with_what_they_induce_μB": {"Co": 3.0}, "chief_couplings": [{"pair": "Co–Co", "distance_Å": 4.91, "neighbours": 2, "J_meV": -0.1}, {"pair": "Co–Co", "distance_Å": 7.67, "neighbours": 2, "J_meV": 0.0}, {"pair": "Co–Co", "distance_Å": 8.28, "neighbours": 2, "J_meV": -0.01}]}, "ground_state": {"method": "r²SCAN+U+rVV10", "program": "dft", "energy_above_hull_meV_per_atom": 20, "magnetic_order": "ferromagnetic", "kind_of_order_is_decided_in_this_method": false}, "notes_on_the_results": {"notes": ["They are fitted to E = −Σ J e·e over pairs of unit vectors, so a positive J favours parallel spins. There are 4 couplings, out to 8.5 Å, which take in those of longer bonds. Of the couplings, 1 is too small to tell from none, and taken as none. The fit misses the energies by 0.00 meV per spin, where those energies span 0.22 meV per spin. One of the orders lies 0.22 meV per spin below the calculated order.", "All of one atom's couplings add up to: Co −0.22 meV.", "Cooled in UppASD, the model ends in another collinear order, 0.22 meV per spin below this order. In that state the Co–Co pairs at 4.91 Å that are parallel in this order have a mean cosine of −1.00, and the Co–Co pairs at 8.28 Å that are parallel in this order have a mean cosine of −1.00.", "In a classical Monte Carlo (UppASD) the cooled state orders at 0.35 K, against 0.87 K in mean field. Since that state isn't the collinear order that was calculated, neither of its temperatures is given as a value.", "The remaining notes are on the crystal's structure and ground state.", "Its volume ends 7% smaller than in the measured structure from which it began. The calculation leaves out thermal and zero-point expansion.", "The magnetic order is undecided, since the lowest states are too close to rank with confidence."]}, "run_times": {"this_property": ["r²SCAN+U+rVV10 single point, 14 runs (42 atoms, spin-polarised): from 40 s (16 k-points) to 2.5 min (3×3×3 k-mesh) on 16 vCPUs, summing to 17 min.", "UppASD, classical Heisenberg Monte Carlo temperature scan with the model's ground state (1 spin and 3 couplings per cell, supercells of some thousands of spins): 42 s on 16 vCPUs (AMD EPYC).", "Together these used 4.7 vCPU-hours."]}}